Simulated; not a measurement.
{"formula": "PrNbO4", "space_group": "C2/c", "property": "relaxed structure and formation energy", "method": {"name": "r²SCAN", "program": "our DFT code", "known_error": "On compounds of trivalent lanthanides with 4f in the core in our tests, it missed measured volumes by 1.5% and five formation enthalpies by 0.1 eV per atom on average. Its competing phases and elements may have used one too. Put on one zero, their energies agreed within 0.13 meV per atom in nine of ten, but about one magnetic run in fifty ended in another state."}, "notes": ["The hull is built from a list of measured and predicted phases of these elements, in the same method. Most of those were relaxed by a learned potential and then loosely by DFT, which in a few left the potential's cell as it was.", "A label such as O1 counts that element's sites, in the structure's order.", "The formation energy is relative to double hcp Pr, bcc Nb and O₂ molecules.", "Pr is calculated as trivalent, with its 4f electrons held in the core, so their moment and levels are left out. Its PAW file is pslibrary's, regenerated with an added f projector that was set by agreement with VASP.", "Holding 4f in the core leaves false steps in formation energy from one lanthanide to the next. In our tests against measurement, and relative to La₂O₃, the sesquioxides in plain r²SCAN are bound too weakly by 0.4 eV for each Pr, 0.25 for Nd and 0.1 for Sm, and too strongly by up to 0.1 for Tb to Er and 0.2 for Tm. Gd's and Lu's, with 4f in the valence, are 0.15 and 0.2 too weak on that scale. The steps are smaller in alloys. The energy above the hull mostly cancels these steps. A frozen 4f shell overstates the lanthanides' contraction. In our r²SCAN tests against measured cells, insulators' volumes were typically 2% too large with Pr or Nd and 1 to 2% too small with Dy to Tm, against 0.5% too large with Y, La or Lu. Pr's filled 4f level can really lie above the anions' bands, and narrow the gap greatly. Pr₂O₃'s measured optical gap is 3.9 eV (quoted by Boust et al., arXiv:2110.00400), while in our test HSE06 gave 5.3 with Pr's 4f shell frozen.", "The gap in r²SCAN is usually too narrow, unless a real 4f level lies inside it."], "structure": {"cell": {"a": 7.382, "b": 11.471, "c": 5.237, "beta": 132.08}, "sites": [["Pr", "4e", 0, 0.1281, 0.25], ["Nb", "4e", 0, 0.6097, 0.25], ["O", "8f", 0.1516, 0.2932, 0.6595], ["O", "8f", 0.2419, 0.4658, 0.1787]], "relaxed_in": "r²SCAN", "before_relaxation": {"source": "a calculated one from the Materials Project", "space_group": "C2/c", "cell": {"a": 7.345, "b": 11.45, "c": 5.229, "beta": 131.43}, "sites": [["Pr", "4e", 0, 0.1289, 0.25], ["Nb", "4e", 0, 0.6062, 0.25], ["O", "8f", 0.1519, 0.2927, 0.6594], ["O", "8f", 0.2418, 0.4674, 0.1889]]}}, "values": {"formation_energy_eV_per_atom": -3.379, "energy_above_hull_meV_per_atom": 0, "band_gap_eV": 4.29, "gap_is_direct": false, "least_direct_gap_eV": 4.33, "density_g_per_cm3": 6.01, "volume_Å3_per_atom": 13.71, "magnetic_order_without_4f_moments": "none", "dimensions_of_bonding": 3, "is_polar": false, "nearest_neighbours_Å": {"Nb–O": 1.85, "Pr–O": 2.45}, "neighbours": {"Pr": "8 O at 2.45 to 2.51 Å [PrO₈ triangular dodecahedron]", "Nb": "6 O (2 at 1.85, 2 at 1.90 and 2 at 2.64 Å) [NbO₄ tetrahedron, angles 103 to 126°; 2 more O at 3.15 Å]", "O1": "1 Nb at 1.85 Å and 2 Pr at 2.45 and 2.49 Å", "O2": "2 Nb at 1.90 and 2.64 Å and 2 Pr at 2.47 and 2.51 Å"}, "shortest_distances_of_other_pairs_Å": {"Nb–Nb": 3.63, "Pr–Nb": 3.7, "Pr–Pr": 3.92}, "lowest_mixture_of_other_formulas": [{"formula": "PrNb3O9", "space_group": "P2_1/c", "share_of_atoms": 0.542, "formation_energy_eV_per_atom": -3.12, "structure_is_from": "the Materials Project"}, {"formula": "Pr3NbO7", "space_group": "Cmcm", "share_of_atoms": 0.458, "formation_energy_eV_per_atom": -3.471, "structure_is_from": "the Materials Project"}], "energy_above_that_mixture_meV_per_atom": -98}, "measured": ["The measured mean linear thermal expansion is 15.8 × 10⁻⁶/K, a mean up to the transition to the tetragonal structure, from 323 to 973 K, by dilatometry, on a polycrystal (Dzierzgowski et al., Materials, 2022)."], "notes_on_the_results": {"notes": ["DFT reaches this structure both by itself and after a learned potential has taken the relaxation's first steps. No distortion of lower symmetry was looked for, except any that an order of spins or orbitals brings, so the crystal may be unstable against one.", "Through its 8 O, Pr shares edges with 4 Pr and 4 Nb, and corners with 4 Nb. Through its 6 O, Nb shares edges with 4 Pr and 2 Nb, and corners with 4 Pr.", "Another structure of this formula, one built by analogy in space group I4_1/a, is level with the crystal, and has nearly the same volume.", "The relaxed crystal is itself among the listed phases, one from the Materials Project, and the Materials Project or the COD lists a sample in its space group.", "No moments survive from a start with parallel spins.", "The band gap is indirect, from Γ to the zone-boundary point k = (0, 1, 0). The least direct gap lies at the zone-boundary point k = (0, 1, 0). Here k is in the reciprocal axes of the conventional cell."]}, "run_times": {"relaxation_and_ground_state": ["The learned potential PET-OMat, first guess at the structure, which DFT may not use (12 atoms): 12 s on 4 vCPUs (AMD EPYC).", "Our DFT code, r²SCAN single point, 3 runs (12 atoms): from 13 s (60 k-points, spin-polarised) to 16 s (245 k-points) on 4 vCPUs (AMD EPYC), summing to 42 s.", "Our DFT code, r²SCAN relaxation, 2 runs (12 atoms): 15 s (36 k-points, 5 steps) and 22 s (60 k-points, 9 steps) on 4 vCPUs (AMD EPYC).", "Our DFT code, r²SCAN single point with band energies (12 atoms, 60 k-points, bands at 124 k-points): 7 s on 16 vCPUs (AMD EPYC).", "Our DFT code, r²SCAN single point with band energies (12 atoms, 60 k-points, bands at 19 k-points): 10 s on 4 vCPUs (AMD EPYC).", "Together these used 8.6 vCPU-minutes."]}}